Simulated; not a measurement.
{"formula": "C9H7BrO2", "space_group": "P1", "property": "electric field gradients and quadrupole couplings", "method": {"name": "r²SCAN+rVV10", "program": "dft", "known_error": "In our tests on 74 crystals, 83 quadrupole couplings of various elements lay typically 10% from the measured ones, and within 25% four times in five, though small ones can be far off."}, "notes": ["The gradients are for atoms at rest. Vzz is the tensor's principal value of largest size. A coupling is the size of eQVzz/h, for the isotope's tabulated quadrupole moment Q (Stone, IAEA, INDC(NDS)-0833, 2021). A site's number counts its element's sites in the structure's order.", "Our tests had no ²H. Where water or a CH₃, NH₃ or NH₄ group turns, a measured coupling is an average, and can be far smaller.", "The remaining notes are on the crystal's structure and ground state.", "In a crystal of molecules, the gap in r²SCAN+rVV10 was typically 35 to 45% narrower than by G₀W₀ in our tests."], "caution": "Some of these results are doubtful; see the notes after them.", "structure": {"cell": {"a": 6.141, "b": 6.65, "c": 9.282, "alpha": 95.5, "beta": 93.64, "gamma": 91.13}, "sites": [["C", "1a", 0, 0, 0], ["C", "1a", 0.0005, 0.2182, 0.0445], ["C", "1a", 0.0131, 0.8507, 0.0877], ["C", "1a", 0.0443, 0.8785, 0.2499], ["C", "1a", 0.2024, 0.2198, 0.2836], ["C", "1a", 0.227, 0.0271, 0.3066], ["C", "1a", 0.2258, 0.3632, 0.6554], ["C", "1a", 0.2763, 0.566, 0.6066], ["C", "1a", 0.43, 0.262, 0.7172], ["C", "1a", 0.4799, 0.3234, 0.8785], ["C", "1a", 0.4942, 0.5422, 0.922], ["C", "1a", 0.496, 0.6613, 0.6716], ["C", "1a", 0.4964, 0.691, 0.8337], ["C", "1a", 0.6266, 0.3175, 0.6377], ["C", "1a", 0.6582, 0.5097, 0.6143], ["C", "1a", 0.7964, 0.1811, 0.2712], ["C", "1a", 0.8434, 0.9755, 0.3173], ["C", "1a", 0.9925, 0.2789, 0.2065], ["H", "1a", 0.0036, 0.6952, 0.0391], ["H", "1a", 0.0674, 0.7336, 0.2926], ["H", "1a", 0.1022, 0.3806, 0.7354], ["H", "1a", 0.1532, 0.2675, 0.5619], ["H", "1a", 0.3268, 0.3355, 0.3167], ["H", "1a", 0.3674, 0.9714, 0.3661], ["H", "1a", 0.4016, 0.0991, 0.7075], ["H", "1a", 0.4993, 0.8468, 0.8817], ["H", "1a", 0.5195, 0.8058, 0.6282], ["H", "1a", 0.6536, 0.1675, 0.1935], ["H", "1a", 0.7365, 0.199, 0.6046], ["H", "1a", 0.7501, 0.2773, 0.3657], ["H", "1a", 0.7893, 0.5649, 0.5542], ["H", "1a", 0.9763, 0.4422, 0.2171], ["O", "1a", 0.0054, 0.3459, 0.9587], ["O", "1a", 0.1628, 0.6473, 0.519], ["O", "1a", 0.5044, 0.1967, 0.9644], ["O", "1a", 0.7414, 0.8935, 0.4038], ["Br", "1a", 0.5158, 0.616, 0.1264], ["Br", "1a", 0.9824, 0.9273, 0.7954]], "relaxed_in": "r²SCAN+rVV10", "starting_structure": "a measured one from the Crystallography Open Database"}, "values": {"sites": {"C1": {"Vzz_1e21_V_per_m2": 3.32, "asymmetry": 0.84}, "C2": {"Vzz_1e21_V_per_m2": 4.52, "asymmetry": 0.11}, "C3": {"Vzz_1e21_V_per_m2": 3.7, "asymmetry": 0.42}, "C4": {"Vzz_1e21_V_per_m2": -1.3, "asymmetry": 0.43}, "C5": {"Vzz_1e21_V_per_m2": 2.46, "asymmetry": 0.89}, "C6": {"Vzz_1e21_V_per_m2": -2.52, "asymmetry": 0.95}, "C7": {"Vzz_1e21_V_per_m2": -1.07, "asymmetry": 0.71}, "C8": {"Vzz_1e21_V_per_m2": 5.26, "asymmetry": 0.18}, "C9": {"Vzz_1e21_V_per_m2": -1.02, "asymmetry": 0.28}, "C10": {"Vzz_1e21_V_per_m2": 4.51, "asymmetry": 0.11}, "C11": {"Vzz_1e21_V_per_m2": 3.31, "asymmetry": 0.84}, "C12": {"Vzz_1e21_V_per_m2": -1.08, "asymmetry": 0.54}, "C13": {"Vzz_1e21_V_per_m2": 3.63, "asymmetry": 0.44}, "C14": {"Vzz_1e21_V_per_m2": 2.55, "asymmetry": 0.85}, "C15": {"Vzz_1e21_V_per_m2": -2.57, "asymmetry": 0.94}, "C16": {"Vzz_1e21_V_per_m2": -0.97, "asymmetry": 0.76}, "C17": {"Vzz_1e21_V_per_m2": 5.25, "asymmetry": 0.16}, "C18": {"Vzz_1e21_V_per_m2": -1.03, "asymmetry": 0.29}, "H1": {"Vzz_1e21_V_per_m2": 2.63, "asymmetry": 0.06, "isotope": "2H", "quadrupole_coupling_size_MHz": 0.182, "highest_NQR_line_MHz": 0.139}, "H2": {"Vzz_1e21_V_per_m2": 2.76, "asymmetry": 0.02, "isotope": "2H", "quadrupole_coupling_size_MHz": 0.19, "highest_NQR_line_MHz": 0.144}, "H3": {"Vzz_1e21_V_per_m2": 2.57, "asymmetry": 0.03, "isotope": "2H", "quadrupole_coupling_size_MHz": 0.178, "highest_NQR_line_MHz": 0.134}, "H4": {"Vzz_1e21_V_per_m2": 2.74, "asymmetry": 0.04, "isotope": "2H", "quadrupole_coupling_size_MHz": 0.189, "highest_NQR_line_MHz": 0.144}, "H5": {"Vzz_1e21_V_per_m2": 2.91, "asymmetry": 0.06, "isotope": "2H", "quadrupole_coupling_size_MHz": 0.201, "highest_NQR_line_MHz": 0.153}, "H6": {"Vzz_1e21_V_per_m2": 2.79, "asymmetry": 0.06, "isotope": "2H", "quadrupole_coupling_size_MHz": 0.193, "highest_NQR_line_MHz": 0.147}, "H7": {"Vzz_1e21_V_per_m2": 2.77, "asymmetry": 0.01, "isotope": "2H", "quadrupole_coupling_size_MHz": 0.191, "highest_NQR_line_MHz": 0.144}, "H8": {"Vzz_1e21_V_per_m2": 2.63, "asymmetry": 0.07, "isotope": "2H", "quadrupole_coupling_size_MHz": 0.182, "highest_NQR_line_MHz": 0.139}, "H9": {"Vzz_1e21_V_per_m2": 2.74, "asymmetry": 0.03, "isotope": "2H", "quadrupole_coupling_size_MHz": 0.189, "highest_NQR_line_MHz": 0.143}, "H10": {"Vzz_1e21_V_per_m2": 2.57, "asymmetry": 0.03, "isotope": "2H", "quadrupole_coupling_size_MHz": 0.177, "highest_NQR_line_MHz": 0.134}, "H11": {"Vzz_1e21_V_per_m2": 2.88, "asymmetry": 0.07, "isotope": "2H", "quadrupole_coupling_size_MHz": 0.199, "highest_NQR_line_MHz": 0.152}, "H12": {"Vzz_1e21_V_per_m2": 2.75, "asymmetry": 0.04, "isotope": "2H", "quadrupole_coupling_size_MHz": 0.19, "highest_NQR_line_MHz": 0.144}, "H13": {"Vzz_1e21_V_per_m2": 2.75, "asymmetry": 0.06, "isotope": "2H", "quadrupole_coupling_size_MHz": 0.19, "highest_NQR_line_MHz": 0.145}, "H14": {"Vzz_1e21_V_per_m2": 2.78, "asymmetry": 0.01, "isotope": "2H", "quadrupole_coupling_size_MHz": 0.192, "highest_NQR_line_MHz": 0.145}, "O1": {"Vzz_1e21_V_per_m2": -17.5, "asymmetry": 0.22, "isotope": "17O", "quadrupole_coupling_size_MHz": 10.8, "highest_NQR_line_MHz": 3.21}, "O2": {"Vzz_1e21_V_per_m2": -16.8, "asymmetry": 0.28, "isotope": "17O", "quadrupole_coupling_size_MHz": 10.4, "highest_NQR_line_MHz": 3.07}, "O3": {"Vzz_1e21_V_per_m2": -17.4, "asymmetry": 0.22, "isotope": "17O", "quadrupole_coupling_size_MHz": 10.8, "highest_NQR_line_MHz": 3.21}, "O4": {"Vzz_1e21_V_per_m2": -17.0, "asymmetry": 0.27, "isotope": "17O", "quadrupole_coupling_size_MHz": 10.5, "highest_NQR_line_MHz": 3.11}, "Br1": {"Vzz_1e21_V_per_m2": 74.2, "asymmetry": 0.11, "Vzz_axis": "towards a neighbouring C", "isotope": "79Br", "quadrupole_coupling_size_MHz": 554, "highest_NQR_line_MHz": 278}, "Br2": {"Vzz_1e21_V_per_m2": 74.3, "asymmetry": 0.11, "Vzz_axis": "towards a neighbouring C", "isotope": "79Br", "quadrupole_coupling_size_MHz": 554, "highest_NQR_line_MHz": 278}}}, "ground_state": {"method": "r²SCAN+rVV10", "program": "dft", "energy_above_hull_meV_per_atom": 306, "magnetic_order": "none"}, "notes_on_the_results": {"notes": ["By Löwdin's projections, Br1's p orbital along the axis of Vzz holds 1.20 electrons, and the two across it 1.94 each on average; Br2's p orbital along the axis of Vzz holds 1.20 electrons, and the two across it 1.94 each on average. These counts move charge from anions to cations, so they compare only between sites with like neighbours, and to about 0.03 electron. In our tests such counts followed large changes of a gradient, but not always those of about 10%.", "Where the asymmetry is near 1, Vzz's sign and axis say little."]}, "run_times": {"this_property": ["r²SCAN+rVV10 single point with electric field gradients (38 atoms, 108 k-points): 32 s on 16 vCPUs (Intel Xeon).", "r²SCAN+rVV10 single point (38 atoms, 108 k-points): 20 s on 16 vCPUs (AMD EPYC).", "Together these used 14 vCPU-minutes."]}}